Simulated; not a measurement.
{"formula": "La4Rh3Ga", "space_group": "Pmm2", "property": "Bader charges", "method": {"name": "r²SCAN, with Bader's analysis of the density", "program": "our DFT code", "known_error": "In our tests on over 100 crystals, our DFT code's and VASP's mean charges of an element differed by 0.01 e in the median, and by about 0.3 e at most, in perchlorates, where our DFT code's match a calculation with all the electrons."}, "notes": ["Sites are numbered by element in the order of the structure's list, and are given only where an element's atoms differ by 0.05 e or more.", "A Bader charge is not an oxidation state: in a salt it's usually smaller, and in an alloy it also counts how the atoms share the space.", "Our own script averages the atoms' charges, and gives any maximum of the density on a bond between two like atoms of a non-metal or metalloid to those atoms.", "Electrons between the atoms, as in an electride, count as an atom's unless the density has a maximum there."], "structure": {"cell": {"a": 4.035, "b": 4.487, "c": 10.932}, "sites": [["La", "1a", 0, 0, 0], ["La", "1b", 0, 0.5, 0.2962], ["La", "1c", 0.5, 0, 0.509], ["La", "1d", 0.5, 0.5, 0.7717], ["Rh", "1a", 0, 0, 0.7387], ["Rh", "1b", 0, 0.5, 0.5486], ["Rh", "1c", 0.5, 0, 0.2063], ["Ga", "1d", 0.5, 0.5, 0.0813]], "relaxed_in": "r²SCAN", "starting_structure": "a calculated one from the Alexandria database"}, "values": {"mean_charges_e": {"La": 1.27, "Rh": -1.42, "Ga": -0.83}, "charges_of_unlike_sites_e": {"La1": 1.25, "La2": 1.24, "La3": 1.3, "La4": 1.3, "Rh1": -1.4, "Rh2": -1.4, "Rh3": -1.45}, "mean_basin_volumes_Å3": {"La": 23.4, "Rh": 26.7, "Ga": 24.1}}, "ground_state": {"method": "r²SCAN", "program": "our DFT code", "energy_above_hull_meV_per_atom": 47, "magnetic_order": "none"}, "run_times": {"this_property": ["Our DFT code, r²SCAN single point with Bader charges (8 atoms, 432 k-points): 54 s on 4 vCPUs (AMD EPYC)."]}}